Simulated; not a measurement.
{"formula": "MgAs4", "space_group": "P4_12_12", "property": "elastic stiffness", "method": {"name": "r²SCAN, from the stresses under strains of about 1% with the atoms relaxed, at 0 K", "program": "dft", "known_error": "In our tests of r²SCAN on semiconductors and insulators without moments, the bulk modulus was typically 6% from the measured one (167 crystals), and the shear modulus 4%, mostly too high (57)."}, "notes": ["The constants are the independent ones, in Voigt's notation, with x along a and y in the plane of a and b.", "The first three moduli are a polycrystal's, as Hill's means of Reuss's and Voigt's bounds, and they give the sound speeds and the Debye temperature. The hydrostatic bulk modulus is a single crystal's, in the limit of zero pressure. The minimum conductivity is Cahill's estimate of what vibrations alone would carry in the same solid fully disordered, at high temperature, and isn't the crystal's.", "An elastically stable crystal can still have unstable vibrations.", "The remaining notes are on the crystal's structure and ground state.", "The gap in r²SCAN is typically 20 to 30% too narrow, by our tests."], "values": {"bulk_modulus_GPa": 49.2, "shear_modulus_GPa": 30.6, "young_modulus_GPa": 76.0, "poisson_ratio": 0.24, "elastically_stable": true, "elastic_constants_GPa": {"C11": 78.9, "C12": 36.4, "C13": 29.0, "C33": 96.2, "C44": 31.6, "C66": 39.8}, "density_g_per_cm3": 4.58, "hydrostatic_bulk_modulus_GPa": 49.2, "bulk_modulus_bounds_GPa": [49.2, 49.2], "shear_modulus_bounds_GPa": [29.9, 31.2], "universal_anisotropy_index": 0.22, "bulk_over_shear_modulus": 1.61, "young_moduli_along_x_y_z_GPa": [59.3, 59.3, 81.6], "linear_compressibilities_along_x_y_z_per_TPa": [7.14, 7.14, 6.09], "longitudinal_sound_speed_km_per_s": 4.43, "transverse_sound_speed_km_per_s": 2.58, "mean_sound_speed_km_per_s": 2.87, "debye_temperature_K": 298, "minimum_lattice_thermal_conductivity_W_per_m_K": 0.65}, "measured": ["Measured: density 4.62 g/cm³."], "structure": {"cell": {"a": 5.435, "c": 15.895}, "sites": [["Mg", "4a", 0.1974, 0.1974, 0], ["As", "8b", 0.0205, 0.9007, 0.1251], ["As", "8b", 0.0692, 0.676, 0.7975]], "relaxed_in": "r²SCAN", "starting_structure": "a measured one from the Crystallography Open Database"}, "ground_state": {"method": "r²SCAN", "program": "dft", "energy_above_hull_meV_per_atom": 0, "magnetic_order": "none"}, "run_times": {"this_property": ["r²SCAN relaxation in a fixed cell for the elastic constants, 5 runs (20 atoms, 36 k-points): from 21 s (4 steps) to 50 s (5 steps) on 16 vCPUs (AMD EPYC), summing to 3.3 min."]}}